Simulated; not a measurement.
{"formula": "SmCrO3", "space_group": "Pnma", "property": "magnetic ground state among collinear orders", "method": {"name": "r²SCAN+U (U = 1 eV on Cr)", "program": "our DFT code", "known_error": "On oxides and halides with a U in our tests, it told rightly whether a magnet has a net moment or is an antiferromagnet in 158 of 184, missed measured ordered moments by 0.3 μB on average, and gave an order to 10 of 11 that really have none. Its competing phases and elements may have used one too. Put on one zero, their energies agreed within 0.13 meV per atom in nine of ten, but about one magnetic run in fifty ended in another state."}, "notes": ["The moments are spins alone, and a site's is that within a sphere whose radius is about 0.4 of its atom's shortest bond.", "Sm is calculated as trivalent, with its 4f electrons held in the core, so their moment and levels are left out. Its PAW file is pslibrary's, regenerated with an added f projector that was set by agreement with VASP.", "Sm's empty 4f level may really lie below the conduction band, and narrow the gap.", "In our tests on oxides, the gap in r²SCAN with a U missed measured ones by 0.5 eV on average, and was about as often too wide as too narrow."], "caution": "Some of these results are doubtful; see the notes after them.", "values": {"magnetic_order_without_4f_moments": "antiferromagnetic", "kind_of_order_is_decided_in_this_method": true, "net_moment_without_4f_moments_μB_per_formula_unit": 0.0, "site_moments_without_4f_moments_μB": {"Cr": [2.38, -2.38]}, "list_of_orders": [{"order": "the ground state's order (spins opposed in all of the Cr–Cr pairs at 3.83 Å, all at 3.85 Å and none at 5.35 Å)", "energy_meV_per_magnetic_atom": -35}, {"order": "spins opposed in half of the Cr–Cr pairs at 3.83 Å, all at 3.85 Å and none at 5.35 Å", "energy_meV_per_magnetic_atom": -29}, {"order": "spins opposed in all of the Cr–Cr pairs at 3.83 Å, half at 3.85 Å and all at 5.35 Å", "energy_meV_per_magnetic_atom": -24}, {"order": "spins opposed in none of the Cr–Cr pairs at 3.83 Å, all at 3.85 Å and none at 5.35 Å", "energy_meV_per_magnetic_atom": -24}, {"order": "parallel spins", "energy_meV_per_magnetic_atom": 0}]}, "structure": {"cell": {"a": 5.534, "b": 7.648, "c": 5.35}, "sites": [["Sm", "4c", 0.0565, 0.25, 0.4862], ["Cr", "4a", 0, 0, 0], ["O", "4c", 0.475, 0.25, 0.5904], ["O", "8d", 0.205, 0.5475, 0.7027]], "relaxed_in": "r²SCAN+U (U = 1 eV on Cr)", "starting_structure": "a calculated one from the Materials Project"}, "measured": ["The measured magnetic order of its Cr atoms is antiferromagnetic, down to 5 K, by SQUID magnetometry, on a polycrystal (Xiang et al., RSC Advances, 2018).", "A real order can be non-collinear, or repeat over a longer distance than any of the few arrangements that are calculated."], "ground_state": {"method": "r²SCAN+U", "program": "our DFT code", "energy_above_hull_meV_per_atom": 0}, "notes_on_the_results": {"notes": ["By their coarse meshes of k-points, the list's energies can be several meV off.", "Learned potentials relaxed some other structures of this formula and put them higher, and DFT didn't calculate them, so one may still be lower.", "Spins are opposed in all of the Cr–Cr pairs at 3.82 Å and in all at 3.85 Å. The spins form alternating (110) layers, 2.2 Å apart. The pairs that O bridges at over 140° are Cr–O–Cr at 3.82 Å (151°) and 3.85 Å (150°), all opposed.", "This is the lowest state found from 18 collinear starts. The list's distances and energies, per Cr, are from rougher runs with fewer k-points, on the structure relaxed from parallel spins. With the two compared states relaxed and with the full k-points, this state lies 37 meV per Cr below parallel spins. The list leaves out further states, from −24 up."]}}